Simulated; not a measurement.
{"formula": "Sc3Ru2Si4", "space_group": "C2/m", "property": "electric field gradients and quadrupole couplings", "method": {"name": "r²SCAN", "program": "dft", "known_error": "In our tests on 74 crystals, 83 quadrupole couplings of various elements lay typically 10% from the measured ones, and within 25% four times in five, though small ones can be far off."}, "notes": ["The gradients are for atoms at rest. Vzz is the tensor's principal value of largest size. A coupling is the size of eQVzz/h, for the isotope's tabulated quadrupole moment Q (Stone, IAEA, INDC(NDS)-0833, 2021). A site's number counts its element's sites in the structure's order."], "caution": "Some of these results are doubtful; see the notes after them.", "structure": {"cell": {"a": 10.094, "b": 4.08, "c": 7.672, "beta": 109.86}, "sites": [["Sc", "2a", 0, 0, 0], ["Sc", "4i", 0.3782, 0, 0.3046], ["Ru", "4i", 0.3222, 0, 0.6463], ["Si", "4i", 0.0906, 0, 0.4113], ["Si", "4i", 0.2773, 0, 0.9257]], "relaxed_in": "r²SCAN", "starting_structure": "a calculated one from the Alexandria database"}, "values": {"sites": {"Sc1": {"Vzz_1e21_V_per_m2": -0.96, "asymmetry": 0.12, "Vzz_axis": "at 89° to its shortest bond (to Si)", "isotope": "45Sc", "quadrupole_coupling_size_MHz": 5.12, "highest_NQR_line_MHz": 1.1}, "Sc2": {"Vzz_1e21_V_per_m2": -1.91, "asymmetry": 0.82, "Vzz_axis": "at 56° to its shortest bond (to Si)", "isotope": "45Sc", "quadrupole_coupling_size_MHz": 10.2, "highest_NQR_line_MHz": 2.03}, "Ru": {"Vzz_1e21_V_per_m2": 5.07, "asymmetry": 0.32, "isotope": "101Ru", "quadrupole_coupling_size_MHz": 56.4, "highest_NQR_line_MHz": 16.6}, "Si1": {"Vzz_1e21_V_per_m2": -4.16, "asymmetry": 0.67}, "Si2": {"Vzz_1e21_V_per_m2": -3.9, "asymmetry": 0.59}}}, "ground_state": {"method": "r²SCAN", "program": "dft", "energy_above_hull_meV_per_atom": 46, "magnetic_order": "none"}, "notes_on_the_results": {"notes": ["At Ru, Si1 and Si2, a coarser mesh of k-points may change the gradient by up to a quarter, or by 0.04 × 10²¹ V/m² where it is small.", "Where the asymmetry is near 1, Vzz's sign and axis say little."]}, "run_times": {"this_property": ["r²SCAN single point with electric field gradients, 2 runs (9 atoms): 18 s (1,512 k-points) and 25 s (2,800 k-points) on 16 vCPUs (AMD EPYC)."]}}